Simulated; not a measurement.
{"formula": "Rb2ThF6", "space_group": "P-62m", "property": "point defect", "of": {"defect": "Ba on Rb's site"}, "method": {"name": "r²SCAN supercell at one k-point, searched from several starting structures in PBEsol, corrected for its size, and set against HSE06's band edges", "program": "VASP 6.6.1, with our DFT code for the band edges and the permittivity, and pydefect 0.10.1 for the correction"}, "notes": ["Charges from +1 to −1 were calculated, in a supercell of 54 atoms whose images lie 10.3 Å apart. There, at one mean-value k-point, away from Γ, VASP relaxed ten defect structures with PBEsol, and then, with r²SCAN, the best at each charge that the defect held. A relaxation stops, often at its first step in the second functional, once it is predicted to gain under 4 meV more in the first or 8 meV in the second, and that gain is counted. One that runs out of steps may have up to 50 meV left. The size correction (after Kumagai and Oba) uses a static permittivity of 5.9 to 11.5 by axis.", "The remaining notes are on the crystal's structure and ground state.", "The gap of a halide in r²SCAN is typically 25 to 35% too narrow, by our tests."], "caution": "Some of these results are doubtful; see the notes after them.", "values": {"host_band_gap_eV": 8.72, "stable_charges": [1, 0], "further_charges_may_be_stable": true, "transition_levels": [{"charges": "+1/0", "above_valence_band_eV": 7.01, "below_conduction_band_eV": 1.71, "kind": "electron localised at the defect"}], "formation_energy_with_fermi_level_at_valence_band_top_eV": {"+1": -7.05, "0": -0.04}, "formation_energy_with_fermi_level_in_mid_gap_eV": -2.69, "growth_for_these_energies": {"favours_the_defect": "most", "chemical_potentials_from_elements_at_0_K_eV": {"Ba": -1.23, "Rb": -0.46}, "in_equilibrium_with": ["elemental Th", "solid Rb₇Th₆F₃₁ (structure by analogy)", "solid BaF₂ from the Materials Project"]}, "unpaired_electrons": {"+1": 0, "0": 1}, "capture_of_a_carrier": {"charge_before": 0, "captures": "hole", "zero_phonon_line_eV": 7.02, "relaxation_energy_eV": 1.48, "mean_phonon_energy_meV": 47, "huang_rhys_factor": 31.6, "classical_barrier_to_nonradiative_capture_eV": 5.15, "emission_peak_if_radiative_eV": 5.53, "emission_width_at_300_K_eV": 0.73}}, "structure": {"cell": {"a": 6.854, "c": 3.837}, "sites": [["Rb", "2c", "1/3", "2/3", 0], ["Th", "1b", 0, 0, 0.5], ["F", "3f", 0.2201, 0, 0], ["F", "3g", 0.6657, 0, 0.5]], "relaxed_in": "r²SCAN", "starting_structure": "a measured one from the Crystallography Open Database"}, "ground_state": {"method": "r²SCAN", "program": "our DFT code", "energy_above_hull_meV_per_atom": 0, "magnetic_order": "none"}, "notes_on_the_results": {"notes": ["Aligned by the mean electrostatic potential, HSE06's valence-band top lies 1.05 eV below r²SCAN's, and its conduction-band bottom 0.54 eV above r²SCAN's, whose gap is 7.13 eV with the supercell's settings. These values leave out spin–orbit coupling, which narrows the ground state's gap by 0.04 eV. Unless it is said below, a deep level stays put while those edges move, so its depth changes by that edge's shift.", "At the level (+1/0) the electron is localised on a single Th (one with 9 F neighbours). Its energy is taken from the orbital that it fills, in the distorted cell with that orbital empty, since r²SCAN would spread it out, and moves with the conduction-band bottom from r²SCAN to HSE06. It isn't known whether the defect can turn negative, since no starting structure put a second electron into the first one's distortion.", "At a charge of +1, it has 9 F at 2.67 to 2.79 Å, where Rb had 9 F at 2.76 to 2.98 Å. At a charge of 0 the defect has the localised electron. 97% of its orbital is on one Th. The Th's 9 bonds to F, of 2.28 to 2.48 Å, lengthen by between 0.11 and 0.17 Å.", "At a charge of 0 the defect can capture a hole from the valence-band top, which frees 7.02 eV. The atoms then move, by 2.3 amu^½ Å in mass-weighted distance, and give 1.48 eV to phonons, so the emission peaks at 5.53 eV. Of that relaxation, 0.56 eV is the correction for the cell's size, mostly for the ions' polarisation beyond it. The motion and its forces are only those within the cell. By the forces that set off that motion, the phonons' mean energy is 47 meV, and so the Huang–Rhys factor is 32. That makes the band 0.62 eV wide at half its height in the cold, and 0.73 eV at 300 K. The two states' parabolas cross 5.1 eV up, which is the classical barrier to capture without light. Any error in HSE06's gap passes into these energies. Stiff modes rule the phonons' mean energy, so the Huang–Rhys factor is a lower bound. The hole is taken from its band's edge, though by this method it first traps itself in this crystal, by 1.81 eV, which would lower the zero-phonon line by as much. In our tests in GaN, this method's emission peaks were 0.15 to 0.9 eV too low.", "Much of the conduction-band bottom lies on Th, whose 5f levels r²SCAN misplaces, so the defect's levels are less sure than usual. At a charge of −1 the extra electrons spread widely from each of the search's usual starting structures that settled in PBEsol, whose conduction band lies too low. So four distorted starting structures were relaxed again at a k-point where that band lies 0.12 eV higher. None gave a settled structure with those electrons localised in the gap. A DX centre isn't ruled out.", "By this method an electron also traps itself in the perfect crystal, by 1.18 eV, so no more than the rest of its depth binds it to the defect.", "F₂ is taken as no richer than at 1000 K and 1 bar, and all else is at 0 K. With the Fermi level less than 7.05 eV above the valence-band top its energy is below zero, so it would form until it had pushed the Fermi level back. When neutral it costs about nothing, so it mixes freely with the host.", "Only the nearest neighbours are listed, so longer bonds may be left out. HSE06 often makes so wide a gap too narrow, by a few tenths of an eV or, in the widest, by over 2 eV, so levels may lie further from one edge or both than is given, and one just inside the true gap may be missed. The edges' error also passes into the formation energies of charged states, and of those with a shallow or localised carrier."], "on_the_method": {"known_error": "Twenty donors' levels were 0.15 eV from measured ones on average, but the seven deeper than 0.1 eV were 0.4 off and the worst 1.4; formation energies were 0.5 eV off for Schottky and Frenkel pairs, nearly all in halides, and a like calculation of neutral oxygen vacancies was 0.8 eV off."}}, "run_times": {"this_property": ["Our DFT code, r²SCAN single point (9 atoms, 96 k-points): 7 s on 4 vCPUs (AMD EPYC).", "Our DFT code, HSE06 single point with band energies (9 atoms, 45 k-points, bands at 3 k-points): 20 s on 16 vCPUs (AMD EPYC).", "Our DFT code, r²SCAN single point with band energies (9 atoms, 200 k-points, bands at 4 k-points): 10 s on 4 vCPUs (AMD EPYC).", "Our DFT code, r²SCAN DFPT Γ-point phonons, permittivity and Born charges with their ground state (9 atoms, 96 k-points, further k-points of its own for the field's response): 19 s on 16 vCPUs (AMD EPYC).", "pydefect, finite-size charge corrections, 12 runs: 1 to 3 s each on 4 vCPUs, summing to 21 s.", "Its runs, timed or not, include those on the perfect crystal, and any on an element, but not those behind its hull of competing phases."]}}